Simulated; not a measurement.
{"formula": "Yb4AmO(BO3)3", "space_group": "Cm", "property": "orbital make-up of the electronic states", "method": {"name": "r²SCAN, with Löwdin's projections of the states", "program": "our DFT code", "known_error": "In our tests on 61 crystals, our DFT code and VASP agreed within 0.05 eV on a centre and 1 point on a share nine times in ten, but another choice of orbitals often changes a share by 10 to 60% of itself, and typically moves a centre by 0.1 eV, or by 0.3 for an early metal's d and 0.7 for a metal's p."}, "notes": ["Our DFT code projects the states on free atoms' orbitals, made orthogonal by Löwdin's method, and our own script averages over energy, so counts and shares are approximate.", "A shell's centre is the mean energy of the middle 80% of its filled states, over all its element's atoms, and its marks are the means around their 10% and 90% points. Its count includes its share of the bonds, so a formally empty shell has one too.", "What a shell has below the lowest energy that is counted, as in the 2s bands of N, O and F, is left out, so its count can be short.", "Energies are from the Fermi level, and states are counted down to −12 eV. A shell may have gaps between its marks, so its centre is a mean and needn't be a level. Weight in a distant band can pull a mark far out, and the centre too.", "In reality the 5f states of Am are much changed by spin–orbit coupling and by correlation, which are left out, so their figures are only a rough guide.", "Densities of states are of both spins, and are converged to about 5%, except beside narrow peaks and in dips. Those at the Fermi level are averaged over about 0.1 eV, so beside a steep edge they take in its tail.", "The rest of the states lies in shells that aren't named, such as most elements' outer s, or in no orbital, as between the atoms. Most metals' empty p shells aren't projected on, so their neighbours' counts and shares take in part of that weight.", "The d shells of Yb and Am are wide enough to take in part of the neighbours' states, so their weight in the filled states and at the Fermi level can be too high.", "These states are calculated without spin–orbit coupling, which would split Yb 4f.", "The remaining notes are on the crystal's structure and ground state.", "Nearly all the compounds of Am from which the hull is built are copies of like elements' compounds, so a missing competing phase is likelier than usual.", "r²SCAN binds trivalent Yb too weakly, by about 0.6 eV for each Yb atom beyond its usual error, and divalent YbCl₂ by 0.4, in our tests against measurement.", "A partly filled 5f shell has several states in r²SCAN, and a calculation can end in one that is up to 0.1 eV per atom above the lowest, with another gap and another ranking of the magnetic orders. In our tests against measurement, r²SCAN bound trivalent americium too weakly, by about 0.8 eV for each Am atom, and tetravalent by 0.4. So it can make americium divalent where it really isn't.", "The ground state's moments on americium are the spins alone, without the orbital moments that spin–orbit coupling brings. In trivalent americium, the usual kind, the orbital moment cancels the spin, so americium may really have no moment.", "r²SCAN can give a metal moments that are too large, or that the real one lacks, and can choose the wrong order."], "values": {"filled_shells": {"Yb 5d": {"electrons_per_atom": 0.9, "centre_eV": -6.92, "lower_mark_eV": -9.5, "upper_mark_eV": -4.0}, "Yb 4f": {"electrons_per_atom": 13.7, "centre_eV": -0.51, "lower_mark_eV": -0.8, "upper_mark_eV": -0.2}, "Am 6d": {"electrons_per_atom": 1.0, "centre_eV": -6.02, "lower_mark_eV": -8.9, "upper_mark_eV": -2.2}, "Am 5f": {"electrons_per_atom": 6.7, "centre_eV": -0.54, "lower_mark_eV": -1.1, "upper_mark_eV": -0.3}, "B 2p": {"electrons_per_atom": 1.1, "centre_eV": -8.57, "lower_mark_eV": -9.1, "upper_mark_eV": -7.4}, "O 2p": {"electrons_per_atom": 4.9, "centre_eV": -6.72, "lower_mark_eV": -9.4, "upper_mark_eV": -5.0}}, "states_at_the_fermi_level_per_eV_per_atom": null, "mean_states_per_eV_per_atom_in_ranges_from_the_fermi_level": {"−1.5 to 0 eV": 2.3, "−0.3 to 0 eV": 1.65, "0 to 0.3 eV": 0.19, "0 to 1.5 eV": 0.072}, "shares_at_the_fermi_level_percent": {"Yb 4f": 88, "Am 5f": 9, "O 2p": 2, "Yb 5d": 1, "the rest": 1}, "states_at_the_fermi_level_per_eV_per_atom_of_its_element": null}, "structure": {"cell": {"a": 8.288, "b": 15.999, "c": 3.576, "beta": 100.39}, "sites": [["Yb", "4b", 0, 0.1154, 0], ["Yb", "4b", 0.1136, 0.3304, 0.3395], ["Am", "2a", 0.3423, 0, 0.6652], ["B", "2a", 0.744, 0, 0.383], ["B", "4b", 0.2925, 0.203, 0.7509], ["O", "2a", 0.1529, 0, 0.0831], ["O", "2a", 0.5762, 0, 0.2941], ["O", "4b", 0.1419, 0.1785, 0.5439], ["O", "4b", 0.3287, 0.4251, 0.4286], ["O", "4b", 0.2977, 0.2789, 0.9344], ["O", "4b", 0.4308, 0.154, 0.765]], "relaxed_in": "r²SCAN", "starting_structure": "a guess, made by putting other elements into another crystal's structure, with its cell estimated from like compounds, by learned potentials and a fit to DFT's volumes"}, "ground_state": {"method": "r²SCAN", "program": "our DFT code", "energy_above_hull_meV_per_atom": 6, "magnetic_order": "ferrimagnetic"}, "notes_on_the_results": {"notes": ["No value is given for the states at the Fermi level, since the states vary too steeply with energy there for an average to describe them.", "Within 1.5 eV of the Fermi level the density of states, per eV and atom and averaged over about 0.1 eV, is highest (7.27) at −0.45 eV. It stays above half of that from −0.78 to −0.28 eV. Unaveraged, it is under 0.002, as in a gap or a very light band, from about −4.47 to −1.12 eV.", "The remaining notes are on the crystal's structure and ground state.", "r²SCAN puts ytterbium's filled 4f states too high, which often closes a gap, and then makes its magnetic order unreliable. In that functional the crystal's electrons nearly fill whole bands, so the real one may well be a semiconductor. r²SCAN puts the filled 5f levels of americium too high and the empty ones too low, which can close a gap, and then makes its magnetic order unreliable. Such salts are usually insulators, so the real crystal may well have a gap."]}, "run_times": {"this_property": ["Our DFT code, r²SCAN single point with density of states, with its SCF unconverged (36 atoms, 150 k-points, 760-point k-mesh for the density of states, spin-polarised): 24 min on 16 vCPUs (Intel Xeon).", "Our DFT code, r²SCAN single point with density of states (36 atoms, 150 k-points, 760-point k-mesh for the density of states, spin-polarised): 31 min on 32 vCPUs (AMD EPYC).", "Our DFT code, r²SCAN single point with density of states (36 atoms, 420 k-points, 760-point k-mesh for the density of states, spin-polarised): 84 min on 16 vCPUs (Intel Xeon).", "Together these used 45 vCPU-hours."]}}